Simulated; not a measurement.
{"formula": "Tl3Pu2ZrTe6", "space_group": "C2/m", "property": "orbital make-up of the electronic states", "method": {"name": "r²SCAN+rVV10, with Löwdin's projections of the states", "program": "our DFT code", "known_error": "In our tests on 61 crystals, our DFT code and VASP agreed within 0.05 eV on a centre and 1 point on a share nine times in ten, but another choice of orbitals often changes a share by 10 to 60% of itself, and typically moves a centre by 0.1 eV, or by 0.3 for an early metal's d and 0.7 for a metal's p."}, "notes": ["Our DFT code projects the states on free atoms' orbitals, made orthogonal by Löwdin's method, and our own script averages over energy, so counts and shares are approximate.", "A shell's centre is the mean energy of the middle 80% of its filled states, over all its element's atoms, and its marks are the means around their 10% and 90% points. Its count includes its share of the bonds, so a formally empty shell has one too.", "Energies are from the valence-band top, and states are counted down to −12 eV, or −17 for Tl 6s, Tl 6p, Pu 6d, Zr 4d, Te 5s and Te 5p. A shell may have gaps between its marks, so its centre is a mean and needn't be a level. Weight in a distant band can pull a mark far out, and the centre too.", "In reality the 5f states of Pu are much changed by spin–orbit coupling and by correlation, which are left out, so their figures are only a rough guide.", "The shares of the highest filled and the lowest empty state are means over any states that are degenerate with them. Those within 0.3 eV can differ, since a flatter band nearby can outweigh that state.", "The rest of the states lies in shells that aren't named, such as most elements' outer s, or in no orbital, as between the atoms. Most metals' empty p shells aren't projected on, so their neighbours' counts and shares take in part of that weight.", "The d shell of Pu is wide enough to take in part of the neighbours' states, so its weight in the filled states can be too high.", "These states are calculated without spin–orbit coupling, which would split Te 5p and Tl 6p, and could mix or swap the make-up of the band edges.", "The remaining notes are on the crystal's structure and ground state.", "A partly filled 5f shell has several states in r²SCAN, and a calculation can end in one that is up to 0.1 eV per atom above the lowest, with another gap and another ranking of the magnetic orders. In our tests, r²SCAN's volumes for metals with moments on plutonium ran from 6% too small to 10% too large.", "The ground state's moments on plutonium are the spins alone, without the orbital moments that spin–orbit coupling brings. The real moments on plutonium, and their order, may be quite different, and in many such metals they vanish.", "r²SCAN+rVV10 can choose the wrong magnetic order, or give one to a crystal that really has none."], "caution": "The crystal's structure or ground state is in some doubt; see the notes after the results.", "structure": {"cell": {"a": 7.592, "b": 13.257, "c": 8.478, "beta": 107.7}, "sites": [["Tl", "2a", 0, 0, 0], ["Tl", "4g", 0, 0.3268, 0], ["Pu", "4h", 0, 0.1642, 0.5], ["Zr", "2d", 0, 0.5, 0.5], ["Te", "4i", 0.26, 0, 0.722], ["Te", "8j", 0.2279, 0.343, 0.714]], "relaxed_in": "r²SCAN+rVV10", "starting_structure": "a calculated one from the Alexandria database"}, "values": {"filled_shells": {"Tl 6s": {"electrons_per_atom": 1.9, "centre_eV": -5.58, "lower_mark_eV": -6.8, "upper_mark_eV": -2.0}, "Tl 6p": {"electrons_per_atom": 1.0, "centre_eV": null, "lower_mark_eV": null, "upper_mark_eV": -2.1}, "Pu 6d": {"electrons_per_atom": 2.0, "centre_eV": null, "lower_mark_eV": null, "upper_mark_eV": -1.8}, "Pu 5f": {"electrons_per_atom": 5.5, "centre_eV": -0.91, "lower_mark_eV": -1.9, "upper_mark_eV": -0.3}, "Zr 4d": {"electrons_per_atom": 2.8, "centre_eV": -2.89, "lower_mark_eV": null, "upper_mark_eV": -0.6}, "Te 5s": {"electrons_per_atom": 1.6, "centre_eV": -11.41, "lower_mark_eV": -12.2, "upper_mark_eV": -9.8}, "Te 5p": {"electrons_per_atom": 4.4, "centre_eV": -2.92, "lower_mark_eV": -4.8, "upper_mark_eV": -1.7}}, "shares_within_0.3_eV_of_the_valence_band_top_percent": {"Pu 5f": 65, "Zr 4d": 22, "Te 5p": 6, "Pu 6d": 4, "Tl 6p": 2, "Tl 6s": 1, "the rest": 2}, "shares_within_0.3_eV_of_the_conduction_band_bottom_percent": {"Pu 5f": 69, "Zr 4d": 14, "Pu 6d": 8, "Te 5p": 4, "Tl 6p": 2, "the rest": 2}, "shares_of_the_highest_filled_state_percent": {"Te 5p": 46, "Pu 5f": 45, "Tl 6s": 6, "Pu 6d": 1, "Tl 6p": 1, "the rest": 1}, "shares_of_the_lowest_empty_state_percent": {"Pu 5f": 67, "Zr 4d": 12, "Pu 6d": 10, "Tl 6p": 4, "Te 5p": 3, "the rest": 4}, "other_spins_edge_below_the_valence_band_top_eV": 0.33, "other_spins_edge_above_the_conduction_band_bottom_eV": 0.45, "top_and_bottom_have_opposite_spins": false}, "ground_state": {"method": "r²SCAN+rVV10", "program": "our DFT code", "energy_above_hull_meV_per_atom": 12, "magnetic_order": "ferromagnetic", "kind_of_order_is_decided_in_this_method": false}, "notes_on_the_results": {"notes": ["Part of Tl 6p lies far down, among the s bands, which pull its lower mark down to −11.5 eV, and can pull its centre too, which comes out at −4.71 eV, so neither is given as a value.", "Part of Pu 6d lies far down, among the s bands, which pull its lower mark down to −11.4 eV, and can pull its centre too, which comes out at −4.35 eV, so neither is given as a value.", "Part of Zr 4d lies far down, among the s bands, which pull its lower mark down to −6.9 eV, so that isn't given as a value.", "The remaining notes are on the crystal's structure and ground state.", "The magnetic order is undecided, since an order that lay near or below parallel spins in rougher runs has no final run on this structure.", "A distortion to a lower symmetry strains the crystal by up to 1.1% and shifts atoms by up to 0.02 Å, which is averaged out in the structure that is given.", "In r²SCAN+rVV10, a gap as narrow as this crystal's is often half the real one, or less."]}, "run_times": {"this_property": ["Our DFT code, r²SCAN+rVV10 single point with density of states, with its SCF unconverged (24 atoms, 75 k-points, 280-point k-mesh for the density of states, spin-polarised): 15 min on 16 vCPUs (Intel Xeon).", "Our DFT code, r²SCAN+rVV10 single point with density of states (24 atoms, 75 k-points, 280-point k-mesh for the density of states, spin-polarised): 13 min on 32 vCPUs (AMD EPYC).", "Together these used 11 vCPU-hours."]}}